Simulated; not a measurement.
{"formula": "SnO2", "space_group": "P4_2/mnm", "property": "spin–orbit splittings at the band edges", "method": {"name": "r²SCAN with spin–orbit coupling", "program": "dft", "known_error": "In our tests on 11 semiconductors with no atom heavier than tellurium, r²SCAN's split-off energies were typically 5% under the measured ones (in Carrier and Wei, arXiv:cond-mat/0403409), while its gaps are usually too narrow, and its spin splittings have had only one test against measurement (Sakano et al., arXiv:1205.3005)."}, "notes": ["The bands, and so the gap, were made self-consistent with spin–orbit coupling, with no atom moved.", "The crystal has an inversion, which with time reversal keeps every level twofold, so no band's spins are split.", "The remaining notes are on the crystal's structure and ground state.", "The gap of an oxide of Zn, Cd, In or tetravalent Sn in r²SCAN is often half the real one."], "structure": {"cell": {"a": 4.76, "c": 3.201}, "sites": [["Sn", "2a", 0, 0, 0], ["O", "4f", 0.3059, 0.3059, 0]], "relaxed_in": "r²SCAN", "starting_structure": "a calculated one from the Materials Project"}, "values": {"r²SCAN_gap_without_the_coupling_eV": 1.77, "r²SCAN_gap_with_the_coupling_eV": 1.77, "valence_top_at": "Γ", "conduction_bottom_at": "Γ", "valence_spin_splitting_meV": 0, "valence_spin_splitting_coefficient_α_eV_Å": 0, "conduction_spin_splitting_meV": 0, "conduction_spin_splitting_coefficient_α_eV_Å": 0}, "measured": ["The measured band gap is about 3.59 eV, with the exciton binding energy added, at an unstated temperature, by two-photon absorption, taken here to be of the form with space group P4_2/mnm (assessed by Schleife et al., Physical Review B, 2011).", "A measured gap includes the effects of vibrations and of spin–orbit coupling, which usually narrow it, and an optical one is lower again by the exciton's binding. Where the gap is indirect, a value that isn't said to be direct or indirect may be the lowest direct gap.", "Measured: band gap 3.6 eV (bulk).", "Measured: band gap 3.5 eV (approximate).", "Measured: band gap 3.6 eV (n-type)."], "ground_state": {"method": "r²SCAN", "program": "dft", "energy_above_hull_meV_per_atom": 0, "magnetic_order": "none"}, "notes_on_the_results": {"notes": ["Without the coupling, neither edge is a threefold level that lies clear of the other bands, so no split-off energy is given.", "The remaining notes are on the crystal's structure and ground state.", "The crystal's relaxation began in space group Pnnm with 6 atoms in the primitive cell, and ended within 0.03 Å of the higher symmetry of space group P4_2/mnm."]}, "run_times": {"this_property": ["r²SCAN+SOC single point with band energies (6 atoms, 128 k-points, with a search for the band edges): 7 s on 16 vCPUs (AMD EPYC)."]}}